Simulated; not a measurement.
{"formula": "Ba12Cl5F19", "space_group": "P-62m", "property": "orbital make-up of the electronic states", "method": {"name": "r²SCAN, with Löwdin's projections of the states", "program": "our DFT code", "known_error": "In our tests on 61 crystals, our DFT code and VASP agreed within 0.05 eV on a centre and 1 point on a share nine times in ten, but another choice of orbitals often changes a share by 10 to 60% of itself, and typically moves a centre by 0.1 eV, or by 0.3 for an early metal's d and 0.7 for a metal's p."}, "notes": ["Our DFT code projects the states on free atoms' orbitals, made orthogonal by Löwdin's method, and our own script averages over energy, so counts and shares are approximate.", "A shell's centre is the mean energy of the middle 80% of its filled states, over all its element's atoms, and its marks are the means around their 10% and 90% points. Its count includes its share of the bonds, so a formally empty shell has one too.", "What a shell has below the lowest energy that is counted, as in the 2s bands of N, O and F, is left out, so its count can be short.", "Energies are from the valence-band top, and states are counted down to −12 eV, or −17 for Ba 5p. A shell may have gaps between its marks, so its centre is a mean and needn't be a level. Weight in a distant band can pull a mark far out, and the centre too.", "The shares of the highest filled and the lowest empty state are means over any states that are degenerate with them. Those within 0.3 eV can differ, since a flatter band nearby can outweigh that state.", "The rest of the states lies in shells that aren't named, such as most elements' outer s, or in no orbital, as between the atoms. Most metals' empty p shells aren't projected on, so their neighbours' counts and shares take in part of that weight.", "The empty d shell of Ba is projected on for the shares, and not for the counts.", "The d shell of Ba is wide enough to take in part of the neighbours' states, so its weight in the filled states can be too high.", "These states are calculated without spin–orbit coupling, which would split Ba 5p.", "The remaining notes are on the crystal's structure and ground state.", "The gap of a halide in r²SCAN is typically 25 to 35% too narrow, by our tests."], "values": {"filled_shells": {"Ba 5p": {"electrons_per_atom": 5.9, "centre_eV": -9.15, "lower_mark_eV": -9.4, "upper_mark_eV": -8.0}, "Cl 3p": {"electrons_per_atom": 5.8, "centre_eV": -0.44, "lower_mark_eV": -1.4, "upper_mark_eV": -0.1}, "F 2p": {"electrons_per_atom": 5.8, "centre_eV": -1.56, "lower_mark_eV": -2.3, "upper_mark_eV": -0.9}}, "shares_within_0.3_eV_of_the_valence_band_top_percent": {"Cl 3p": 82, "F 2p": 12, "Ba 5d": 3, "the rest": 2}, "shares_within_0.3_eV_of_the_conduction_band_bottom_percent": {"Ba 5d": 80, "F 2p": 2, "the rest": 18}, "shares_of_the_highest_filled_state_percent": {"Cl 3p": 87, "F 2p": 10, "Ba 5d": 2, "the rest": 2}, "shares_of_the_lowest_empty_state_percent": {"Ba 5d": 81, "F 2p": 1, "the rest": 18}}, "structure": {"cell": {"a": 14.08, "c": 4.266}, "sites": [["Ba", "3f", 0.178, 0, 0], ["Ba", "3f", 0.6267, 0, 0], ["Ba", "6k", 0.1662, 0.4755, 0.5], ["Cl", "2c", "1/3", "2/3", 0], ["Cl", "3g", 0.8113, 0, 0.5], ["F", "1a", 0, 0, 0], ["F", "3f", 0.4386, 0, 0], ["F", "3g", 0.2797, 0, 0.5], ["F", "6j", 0.1823, 0.3759, 0], ["F", "6k", 0.1256, 0.6382, 0.5]], "relaxed_in": "r²SCAN", "starting_structure": "a calculated one from the Materials Project"}, "ground_state": {"method": "r²SCAN", "program": "our DFT code", "energy_above_hull_meV_per_atom": 5, "magnetic_order": "none"}, "notes_on_the_results": {"notes": ["The highest energy at which Ba 5p holds most of the states is −8.69 eV, and the next band begins 6.25 eV above that."]}, "run_times": {"this_property": ["Our DFT code, r²SCAN single point with density of states, 2 runs (36 atoms, 54 k-points, 325-point k-mesh for the density of states): 1.9 to 2.1 min each on 16 vCPUs (AMD EPYC).", "Of these, the runs added for the analysis of the shells (methods run: r²SCAN) used 30 vCPU-minutes.", "Of these, the runs added for the analysis of the band edges (methods run: r²SCAN) used 33 vCPU-minutes.", "A calculation may also rest on runs that weren't added for it."]}}